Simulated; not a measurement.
{"formula": "MgTa2O6", "space_group": "P4_2/mnm", "property": "Seebeck coefficient against doping and temperature", "of": {"carriers": "holes"}, "method": {"name": "Boltzmann equation at a constant relaxation time, on HSE06's bands with spin–orbit coupling, as our own script fitted them to its levels and r²SCAN's", "program": "The DFT code and BoltzTraP2 26.3.1", "known_error": "In our only tests with gaps over 1 eV in r²SCAN, on three oxides and TiCoSb, whose gaps reach 2.2 eV, it fell short of all 14 measured coefficients, typically by a third. Our checks add no k-points between the lines that a note describes, so a value can occasionally be off by several times what they show, above all where many bands cross near an edge, as in a supercell."}, "notes": ["Each mass is that of one parabolic band with as many holes and the same conductivity or Seebeck coefficient.", "The values without an axis are for grains of all orientations side by side.", "While one sign of carrier conducts, the coefficient depends on how the relaxation time changes with energy, and not on its length. The second set of values has scattering in proportion to the density of states, which in doped crystals missed measurements by more, nearly always falling short, and sometimes had the wrong sign.", "The highest power factor is sought among the dopings of 10¹⁷ to 10²¹ per cm³ that give the coefficient the carriers' own sign, and leave the Fermi level within 0.5 eV of the gap.", "Doping only moves the Fermi level in the static crystal's bands, which is crude at 10²¹ per cm³. Phonon drag and polarons are left out, and whether the crystal can be so doped or so heated isn't calculated.", "The remaining notes are on the crystal's structure and ground state.", "A real form can lie above another if it is made at high pressure or temperature. DFT can also misrank two forms, as r²SCAN puts rutile above anatase, and hcp Co above bcc.", "In a wide-gap oxide of Ti, V, Nb, Ta, Mo or W, the gap in r²SCAN is typically 0 to 15% below the measured edge of absorption, by our tests."], "structure": {"cell": {"a": 4.724, "c": 9.191}, "sites": [["Mg", "2a", 0, 0, 0], ["Ta", "4e", 0, 0, 0.3322], ["O", "4f", 0.3106, 0.3106, 0], ["O", "8j", 0.2977, 0.2977, 0.3244]], "relaxed_in": "r²SCAN", "starting_structure": "a measured one from the Crystallography Open Database"}, "values": {"net_doping_per_cm3": [1e+18, 1e+19, 1e+20, 1e+21], "seebeck_coefficient_microvolt_per_K": {"300 K": [575, 377, 189, 54], "600 K": [664, 466, 271, 103], "900 K": [716, 518, 322, 142]}, "seebeck_coefficient_with_scattering_by_density_of_states_microvolt_per_K": {"300 K": [530, 333, 150, 29], "600 K": [616, 418, 225, 62], "900 K": [664, 466, 270, 91]}, "seebeck_coefficient_by_axis_microvolt_per_K": {"a": {"300 K": [574, 377, 188, 55], "600 K": [664, 466, 271, 104], "900 K": [717, 519, 322, 144]}, "c": {"300 K": [null, null, 190, null], "600 K": [665, 467, 272, null], "900 K": [715, 517, 320, 139]}}, "conductivity_over_relaxation_time_1e18_per_ohm_m_s": {"300 K": [0.015, 0.15, 1.5, 14], "600 K": [0.014, 0.14, 1.4, 13], "900 K": [0.014, 0.14, 1.4, 13]}, "conductivity_over_relaxation_time_by_axis_1e18_per_ohm_m_s": {"a": {"300 K": [0.016, 0.16, 1.6, 15], "600 K": [0.016, 0.16, 1.6, 15], "900 K": [0.015, 0.15, 1.5, 14]}, "c": {"300 K": [null, null, 1.2, 12], "600 K": [0.012, 0.12, 1.2, null], "900 K": [0.011, 0.11, 1.1, 10]}}, "fermi_level_below_the_valence_band_top_eV": {"300 K": [-0.11, -0.05, 0.02, 0.18], "600 K": [-0.27, -0.15, -0.02, 0.17], "900 K": [-0.46, -0.28, -0.09, 0.15]}, "conductivity_mass_in_electron_masses": {"300 K": [1.9, 1.9, 1.9, 2.0], "600 K": [2.0, 2.0, 2.0, 2.1], "900 K": [2.1, 2.1, 2.1, 2.2]}, "seebeck_mass_in_electron_masses": {"300 K": [1.9, 1.9, 1.9, 1.8], "600 K": [1.9, 1.9, 1.9, 1.9], "900 K": [1.9, 1.9, 1.9, 1.9]}, "highest_power_factor_over_relaxation_time_1e10_W_per_m_K2_s": {"300 K": 5.7, "600 K": 15, "900 K": 26}, "doping_at_that_power_factor_per_cm3": {"300 K": 2e+20, "600 K": 5e+20, "900 K": 9e+20}, "seebeck_coefficient_at_that_power_factor_microvolt_per_K": {"300 K": 130, "600 K": 142, "900 K": 147}, "gap_of_these_bands_eV": 4.45}, "ground_state": {"method": "r²SCAN", "program": "dft", "energy_above_hull_meV_per_atom": 6, "magnetic_order": "none"}, "notes_on_the_results": {"notes": ["The bands are r²SCAN's, corrected by a fit to HSE06's own levels at 36 k-points. Near the edges the fit misses a point that is left out of it by about 1 meV, on average.", "The bands have a gap of 4.45 eV, against a gap of 3.40 eV in r²SCAN with spin–orbit coupling.", "Within 0.3 eV of their top, the valence bands have maxima at Γ (one valley).", "The sums count the calculated bands' states within 1.2 eV of the band edges, with BoltzTraP2's limit on the Fermi function's argument (fd._FD_XMAX) set to 60. For the second set, our script finds the mean squared velocity at each energy in bins of 0.005 meV, on up to eight randomly shifted k-meshes.", "BoltzTraP2 interpolated the bands from 277 k-points that symmetry leaves distinct, and misses further points near the edges by about 1 meV. The crystal's lattice planes lie up to 9.2 Å apart, so each k-point near a band edge was put on a line of 12 across the zone, at right angles to those planes. As a check, the sums were repeated with lines of half as many, and with a Fourier series that is smoother from one line to the next, each time with other random shifts. That changes the given tables of Seebeck coefficients and conductivities by 5% or less, with a coefficient's size taken as at least 86 μV/K and at most 500. Any that it changes by over 5%, or doesn't give, is null, as is an axis's coefficient wherever its conductivity is. So is any mass or power factor that rests on one, or itself changes by over 10%, or whose best doping isn't settled.", "The remaining notes are on the crystal's structure and ground state.", "The crystal lies 6 meV per atom above another structure of this formula, one built by analogy with a form of CdTa₂O₆, in space group Pbcn."]}, "run_times": {"this_property": ["r²SCAN+SOC single point with band energies, 6 runs (18 atoms, 75 k-points): from 24 s (bands at 8 k-points) to 2.8 min (bands at 88 k-points) on 16 vCPUs, summing to 8.5 min.", "Gaussian-process model of a hybrid's correction to the bands, 3 runs: 1 to 2 s each on 4 vCPUs (AMD EPYC), summing to 4 s.", "HSE06+SOC single point with band energies, 2 runs (18 atoms, 18 k-points, light settings): 5.0 min (bands at 12 k-points) and 13 min (bands at 18 k-points) on 16 vCPUs (AMD EPYC).", "BoltzTraP2, band interpolation and Boltzmann transport, 3 runs (18 atoms, 13 bands): from 19 s (277 irreducible k-points) to 24 s (160 irreducible k-points) on 4 vCPUs (AMD EPYC), summing to 62 s.", "BoltzTraP2, band interpolation and search for valleys (18 atoms, 13 bands, 98 irreducible k-points): 2 s on 4 vCPUs (AMD EPYC).", "Together these used 7.2 vCPU-hours."]}}